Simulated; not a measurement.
{"formula": "BaGa(BO3)F2", "space_group": "P6_3/m", "property": "doping limits", "method": {"name": "r²SCAN supercells of the charged native defects, at one k-point, corrected for their size, and set against HSE06's band edges", "program": "VASP 6.6.1, with our DFT code for the band edges and the permittivity, and pydefect 0.10.1 for the correction", "known_error": "Where two crystals' limits differed by 0.75 eV or more, the one with the lower value had reached the higher measured carrier density in 26 of 26 p-type pairs, mostly against three oxides, and 36 of 47 n-type ones, and in wide gaps the limits can be too hopeful by 0.7 eV or more."}, "notes": ["A limit is the Fermi level at which the first of these native defects costs nothing, and says nothing of whether a dopant dissolves or is shallow. The growth may be as rich in F as the element is at 0 K, and isn't limited by the hot gas.", "The remaining notes are on the crystal's structure and ground state.", "The gap in r²SCAN is typically 20 to 30% too narrow, by our tests."], "caution": "Some of these results are doubtful; see the notes after them.", "structure": {"cell": {"a": 4.894, "c": 9.579}, "sites": [["Ba", "2b", 0, 0, 0], ["Ga", "2c", "1/3", "2/3", 0.25], ["B", "2d", "2/3", "1/3", 0.25], ["O", "6h", 0.3753, 0.0652, 0.25], ["F", "4f", "1/3", "2/3", 0.0457]], "relaxed_in": "r²SCAN", "starting_structure": "a measured one from the Crystallography Open Database"}, "values": {"host_band_gap_eV": 7.21, "p_type_limit_above_valence_band_eV": 1.97, "n_type_limit_below_conduction_band_eV": 1.43, "growth_for_these_limits": "the best for each doping", "are_only_lower_bounds": true}, "ground_state": {"method": "r²SCAN", "program": "our DFT code", "energy_above_hull_meV_per_atom": 0, "magnetic_order": "none"}, "notes_on_the_results": {"notes": ["The limits are from vacancies of Ba, Ga, B, O and F; the vacancy of a whole BO₃ ion; interstitial Ba, Ga, B, O and F; the antisites F on O, F on Ba, F on Ga, F on B, O on Ba, O on Ga, O on B, Ba on F, Ba on O, Ga on F, Ga on O, Ga on Ba, B on F, B on O, O on F and Ga on B. Net charges are in brackets, with any spin. With its electrons paired, each is taken at its usual charges, or, if it has none, at growing charges of both signs, up to one that is too great for it, and beyond 4 only as far as its ions' full charges lead. Unpaired electrons are tried where one of those states has a level for them. A listed state needn't be the defect's stable one anywhere in the gap, and at a high charge may include carriers that the host traps beside it. No molecular ion was calculated as an interstitial. The supercell has 64 atoms, and its images lie 9.6 Å apart. There, at one mean-value k-point, away from Γ, VASP relaxed 186 defect structures with PBEsol, and then, with r²SCAN, each defect's best at each charge that it held. A relaxation stops, often at its first step in the second functional, once it is predicted to gain under 4 meV more in the first or 8 meV in the second, and that gain is counted. One that runs out of steps may have up to 50 meV left. The size correction (after Kumagai and Oba) uses a static permittivity of 9.4 to 10.1 by axis.", "Aligned by the mean electrostatic potential, HSE06's valence-band top lies 0.86 eV below r²SCAN's, and its conduction-band bottom 0.37 eV above r²SCAN's, whose gap is 5.98 eV with the supercell's settings. The chemical potentials are bounded by the crystal's competing phases, calculated in our DFT code with r²SCAN at 0 K, and by O₂ at 1000 K and 1 bar, with free energies from CODATA and the NIST-JANAF tables. Any lower form of its own formula is ignored.", "p-type limit: 1.97 eV, counted from the valence-band top into the gap. With the Fermi level there, the F vacancy (+) costs nothing. This is in the growth that favours p-type doping most, with chemical potentials, counted from the elements at 0 K, of −7.09 eV for Ba, −3.64 eV for Ga, −4.83 eV for B, −1.10 eV for O and −2.79 eV for F, in equilibrium with O₂ gas at 1000 K and 1 bar, solid BaB₂O₃F₂ from our own calculations, solid BaGaF₅ from the Materials Project and solid Ga₆(BO₃)₅F₃ (structure by analogy). The limit depends on how stable solid BaB₂O₃F₂ and solid Ga₆(BO₃)₅F₃ really are, for which only a predicted structure was used.", "In that growth, with the Fermi level at the valence-band top, the formation energies, in the order in which the donors would pin it, are −1.97 eV for the F vacancy (+), −1.68 eV for F on O (+), −4.28 eV for the BO₃ vacancy (3+), −2.21 eV for the O vacancy (2+), −4.08 eV for Ga on F (4+), −4.00 eV for B on F (4+), −2.66 eV for interstitial B (3+), −2.77 eV for B on O (5+), −2.18 eV for Ba on O (4+), −1.35 eV for interstitial Ga (3+), −1.23 eV for Ba on F (3+), −1.65 eV for Ga on O (5+), −0.84 eV for B on O (4+, spin 1/2), −0.39 eV for Ga on F (3+, spin 1/2), −0.21 eV for the BO₃ vacancy (2+, spin 1/2), 0.20 eV for B on F (3+, spin 1/2), 0.48 eV for Ga on O (4+, spin 1/2), 0.82 eV for Ga on O (3+), 1.04 eV for Ga on F (2+), 0.67 eV for Ga on Ba (+), 1.34 eV for interstitial B (2+, spin 1/2), 1.36 eV for interstitial Ga (2+, spin 1/2), 2.14 eV for Ba on O (3+, spin 1/2), 2.84 eV for B on O (3+), 2.46 eV for interstitial Ba (2+), 4.51 eV for F on B (3+, spin 1/2), 3.09 eV for B on F (2+), 1.61 eV for the O vacancy (+, spin 1/2), 3.32 eV for Ba on F (2+, spin 1/2), 4.55 eV for Ga on O (2+, spin 1/2), 4.98 eV for F on B (2+), 5.88 eV for B on O (2+, spin 1/2), 3.05 eV for interstitial F (+), 6.62 eV for Ba on O (2+), 4.36 eV for O on B (+), 4.37 eV for interstitial Ga (+), 5.49 eV for Ga on F (+, spin 1/2), 5.80 eV for F on B (+, spin 1/2), 6.34 eV for O on Ga (+, spin 1), 8.18 eV for Ga on O (+), 8.64 eV for Ba on F (+), 8.73 eV for B on O (+) and 12.00 eV for Ba on O (+, spin 1/2). Around the F vacancy (+), its nearest Ga (at first 1.96 Å away) moves about 0.2 Å outwards.", "n-type limit: 1.43 eV, counted from the conduction-band bottom into the gap. With the Fermi level there, the Ba vacancy (2−) and O on F (−) cost nothing. This is in the growth that favours n-type doping most, with chemical potentials, counted from the elements at 0 K, of −3.84 eV for Ba, −0.03 eV for Ga, −1.35 eV for B, −3.51 eV for O and −4.35 eV for F, in equilibrium with solid BaF₂ from the Materials Project, solid GaO from our own calculations and solid Ba₃B₆O₁₁F₂ from the Materials Project. The limit depends on how stable solid GaO really is, for which only a predicted structure was used.", "In that growth, with the Fermi level at the conduction-band bottom, the formation energies, in the order in which the acceptors would pin it, are −2.87 eV for the Ba vacancy (2−), −1.43 eV for O on F (−), −3.98 eV for the Ga vacancy (3−), −2.61 eV for F on Ba (3−), −3.22 eV for O on Ba (4−), −0.73 eV for the F vacancy (−), −2.79 eV for F on Ga (4−), −1.55 eV for the B vacancy (3−), −0.94 eV for interstitial O (2−), −0.40 eV for Ga on Ba (−), −0.41 eV for O on Ba (3−, spin 1/2), −0.23 eV for Ga on B (2−), −0.06 eV for F on B (4−), 0.12 eV for the Ga vacancy (2−, spin 1/2), 0.27 eV for F on Ga (3−, spin 1/2), 0.32 eV for interstitial F (−), 1.73 eV for Ga on F (5−, spin 1/2), 1.51 eV for Ga on F (4−), 1.33 eV for O on Ga (3−), 1.83 eV for Ga on F (3−, spin 1/2), 2.43 eV for B on O (3−), 1.62 eV for the B vacancy (2−, spin 1/2), 2.56 eV for F on B (3−, spin 1/2), 4.91 eV for O on B (5−), 3.94 eV for B on F (4−), 3.01 eV for B on F (3−, spin 1/2), 2.04 eV for F on Ba (2−, spin 1/2), 3.59 eV for O on B (3−), 3.80 eV for Ga on O (3−), 2.82 eV for B on F (2−, spin 1), 2.84 eV for O on Ba (2−), 2.86 eV for B on O (2−, spin 1/2), 3.22 eV for Ga on F (2−), 3.93 eV for F on Ga (2−), 4.19 eV for Ga on O (2−, spin 1/2), 4.24 eV for O on Ga (2−, spin 1/2), 2.30 eV for interstitial O (−, spin 1/2), 5.82 eV for F on B (2−), 6.00 eV for O on B (2−, spin 1/2), 3.53 eV for Ga on F (−, spin 1/2), 4.48 eV for B on F (−, spin 1/2), 9.72 eV for Ba on O (2−), 4.98 eV for B on O (−), 5.17 eV for Ga on O (−), 6.80 eV for F on Ba (−), 7.67 eV for O on Ba (−, spin 1/2), 8.44 eV for F on Ga (−, spin 1/2), 8.53 eV for Ba on F (−), 8.60 eV for O on Ga (−), 9.13 eV for O on B (−) and 9.42 eV for F on B (−, spin 1/2). Where a defect costs more at a greater charge, by these energies it never takes that charge with the Fermi level in the gap. For O on B (4−), Ba on F (3−) and Ba on O (−) there is only a rough estimate from PBEsol, by which each would pin the Fermi level later. Around the Ba vacancy (2−), its 6 nearest F (at first 2.86 Å away) move about 0.2 Å outwards, and its 6 nearest O (at first 2.94 Å away) move about 0.1 Å outwards.", "HSE06 often falls short in a gap this wide. DD-RSH-CAM, a hybrid whose exact exchange follows the crystal's screening in r²SCAN, puts the band edges 9.7 eV apart, by our DFT code and without spin–orbit coupling. In oxides that is often 0.5 eV or more too wide. With its edges in place of HSE06's, the same defects would give a p-type limit of 3.68 eV and an n-type limit of 2.20 eV. That can't be trusted across so large a difference, but the limits from HSE06 are probably too hopeful.", "F on Ba (+), F on Ga (2+), F on Ga (+), F on B (4+), O on Ba (2+), O on Ba (+), O on Ga (3+), O on Ga (2+), O on B (3+), O on B (2+) and the Ba vacancy (−) are left out, since each doesn't hold that charge here, and takes electrons from the valence band or from distant atoms. O on Ga (5−), O on Ga (4−), Ba on O (4−) and Ga on B (−) are left out, since each doesn't hold that charge here, and gives electrons to the conduction band or to distant atoms. Whether a defect holds a charge was tested only in PBEsol or r²SCAN, so a state that is left out might be held with the Fermi level between r²SCAN's band edge and HSE06's."]}, "run_times": {"this_property": ["Our DFT code, r²SCAN single point (16 atoms, 75 k-points): 12 s on 4 vCPUs (AMD EPYC).", "Our DFT code, HSE06 single point with band energies (16 atoms, 32 k-points, bands at 1 k-point): 29 s on 16 vCPUs (AMD EPYC).", "Our DFT code, r²SCAN single point with band energies (16 atoms, 108 k-points, bands at 4 k-points): 19 s on 4 vCPUs (Intel Xeon).", "Our DFT code, r²SCAN DFPT Γ-point phonons, permittivity and Born charges with their ground state (16 atoms, 75 k-points, further k-points of its own for the field's response): 20 s on 16 vCPUs (AMD EPYC).", "pydefect, finite-size charge corrections, 283 runs: 2 to 4 s each on 4 vCPUs, summing to 11 min.", "Our DFT code, r²SCAN DFPT permittivity and Born charges with their ground state (16 atoms, 75 k-points, further k-points of its own for the field's response): 8 s on 16 vCPUs (AMD EPYC).", "Our DFT code, RPA@r²SCAN dielectric matrix at one q-point with its ground state (16 atoms, 4 k-points, 829 empty bands, 150 eV screening cutoff): 12 s on 16 vCPUs (AMD EPYC).", "Our DFT code, DD-RSH-CAM single point (16 atoms, 32 k-points): 23 s on 16 vCPUs (AMD EPYC).", "Our DFT code, DD-RSH-CAM's screened stand-in single point with band energies (16 atoms, 32 k-points, bands at 1 k-point): 32 s on 16 vCPUs (AMD EPYC).", "Its runs, timed or not, include those on the perfect crystal, and any on an element, but not those behind its hull of competing phases."]}}